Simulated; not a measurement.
{"formula": "MgV8O20", "space_group": "Pm", "property": "electric field gradients and quadrupole couplings", "method": {"name": "r²SCAN+U+rVV10 (U = 1 eV on V)", "program": "dft", "known_error": "In our tests on 74 crystals, none a known magnet or with a U, 83 quadrupole couplings lay typically 10% from the measured ones, but small ones can be far off, and in four salts with nearly degenerate d orbitals Fe's Mössbauer splittings were mostly 1.6 to 3 times too large."}, "notes": ["The gradients are for atoms at rest. Vzz is the tensor's principal value of largest size. A coupling is the size of eQVzz/h, for the isotope's tabulated quadrupole moment Q (Stone, IAEA, INDC(NDS)-0833, 2021). A site's number counts its element's sites in the structure's order.", "The gradients are those of the magnetic state, whose order, uneven filling of the orbitals or slight distortion can give a site a gradient or an asymmetry that the structure's symmetry forbids. Where it makes a site's atoms differ, the largest is given. An NQR line leaves out the hyperfine field of that order, which would split it.", "The remaining notes are on the crystal's structure and ground state.", "r²SCAN+U+rVV10 can choose the wrong magnetic order, or give one to a crystal that really has none.", "A U can give moments to a compound with one d electron that really has none, as it does the metal SrVO₃, and VO₂, whose ions really pair."], "caution": "Some of these results are doubtful; see the notes after them.", "structure": {"cell": {"a": 9.855, "b": 3.591, "c": 9.905, "beta": 88.71}, "sites": [["Mg", "1a", 0.0323, 0, 0.0374], ["V", "1a", 0.1274, 0, 0.7146], ["V", "1a", 0.3275, 0, 0.1156], ["V", "1a", 0.6292, 0, 0.1921], ["V", "1a", 0.8111, 0, 0.8066], ["V", "1b", 0.1837, 0.5, 0.3267], ["V", "1b", 0.3756, 0.5, 0.6906], ["V", "1b", 0.684, 0.5, 0.5959], ["V", "1b", 0.8717, 0.5, 0.2498], ["O", "1a", -0.0046, 0, 0.844], ["O", "1a", 0.0406, 0, 0.5839], ["O", "1a", 0.1832, 0, 0.256], ["O", "1a", 0.2322, 0, -0.0176], ["O", "1a", 0.3243, 0, 0.67], ["O", "1a", 0.497, 0, 0.0658], ["O", "1a", 0.5349, 0, 0.323], ["O", "1a", 0.6842, 0, 0.656], ["O", "1a", 0.751, 0, 0.9575], ["O", "1a", 0.8223, 0, 0.2532], ["O", "1b", 0.0123, 0.5, 0.3666], ["O", "1b", 0.1796, 0.5, 0.7439], ["O", "1b", 0.262, 0.5, 0.4645], ["O", "1b", 0.3234, 0.5, 0.1759], ["O", "1b", 0.4579, 0.5, 0.8247], ["O", "1b", 0.5106, 0.5, 0.5643], ["O", "1b", 0.6831, 0.5, 0.1734], ["O", "1b", 0.7598, 0.5, 0.4514], ["O", "1b", 0.8141, 0.5, 0.7432], ["O", "1b", 0.978, 0.5, 0.1057]], "relaxed_in": "r²SCAN+U+rVV10 (U = 1 eV on V)", "starting_structure": "a calculated one from the Materials Project"}, "values": {"sites": {"Mg": {"Vzz_1e21_V_per_m2": 1.47, "asymmetry": 0.64, "isotope": "25Mg", "quadrupole_coupling_size_MHz": 7.06, "highest_NQR_line_MHz": 1.98}, "V1": {"Vzz_1e21_V_per_m2": 1.82, "asymmetry": 0.13, "Vzz_axis": "at 28° to its shortest bond (to O)", "isotope": "51V", "quadrupole_coupling_size_MHz": 2.29, "highest_NQR_line_MHz": 0.489}, "V2": {"Vzz_1e21_V_per_m2": -6.48, "asymmetry": 0.83, "Vzz_axis": "towards a neighbouring O", "isotope": "51V", "quadrupole_coupling_size_MHz": 8.15, "highest_NQR_line_MHz": 1.62}, "V3": {"Vzz_1e21_V_per_m2": -1.98, "asymmetry": 0.99, "isotope": "51V", "quadrupole_coupling_size_MHz": 2.48, "highest_NQR_line_MHz": 0.477}, "V4": {"Vzz_1e21_V_per_m2": 4.89, "asymmetry": 0.27, "Vzz_axis": "at 24° to its shortest bond (to O)", "isotope": "51V", "quadrupole_coupling_size_MHz": 6.14, "highest_NQR_line_MHz": 1.31}, "V5": {"Vzz_1e21_V_per_m2": -4.34, "asymmetry": 0.04, "Vzz_axis": "towards a neighbouring O", "isotope": "51V", "quadrupole_coupling_size_MHz": 5.46, "highest_NQR_line_MHz": 1.17}, "V6": {"Vzz_1e21_V_per_m2": -1.06, "asymmetry": 0.57, "Vzz_axis": "at 25° to its shortest bond (to O)", "isotope": "51V", "quadrupole_coupling_size_MHz": 1.34, "highest_NQR_line_MHz": 0.277}, "V7": {"Vzz_1e21_V_per_m2": -2.33, "asymmetry": 0.73, "Vzz_axis": "towards a neighbouring O", "isotope": "51V", "quadrupole_coupling_size_MHz": 2.92, "highest_NQR_line_MHz": 0.591}, "V8": {"Vzz_1e21_V_per_m2": 11.4, "asymmetry": 0.25, "Vzz_axis": "towards a neighbouring O", "isotope": "51V", "quadrupole_coupling_size_MHz": 14.3, "highest_NQR_line_MHz": 3.05}, "O1": {"Vzz_1e21_V_per_m2": 2.6, "asymmetry": 0.78, "isotope": "17O", "quadrupole_coupling_size_MHz": 1.61, "highest_NQR_line_MHz": 0.441}, "O2": {"Vzz_1e21_V_per_m2": -1.32, "asymmetry": 0.37, "isotope": "17O", "quadrupole_coupling_size_MHz": 0.817, "highest_NQR_line_MHz": 0.239}, "O3": {"Vzz_1e21_V_per_m2": 2.88, "asymmetry": 0.97, "isotope": "17O", "quadrupole_coupling_size_MHz": 1.78, "highest_NQR_line_MHz": 0.473}, "O4": {"Vzz_1e21_V_per_m2": -1.37, "asymmetry": 0.61, "isotope": "17O", "quadrupole_coupling_size_MHz": 0.847, "highest_NQR_line_MHz": 0.239}, "O5": {"Vzz_1e21_V_per_m2": -5.4, "asymmetry": 0.63, "isotope": "17O", "quadrupole_coupling_size_MHz": 3.34, "highest_NQR_line_MHz": 0.939}, "O6": {"Vzz_1e21_V_per_m2": -3.01, "asymmetry": 0.22, "isotope": "17O", "quadrupole_coupling_size_MHz": 1.86, "highest_NQR_line_MHz": 0.554}, "O7": {"Vzz_1e21_V_per_m2": 1.87, "asymmetry": 0.91, "isotope": "17O", "quadrupole_coupling_size_MHz": 1.16, "highest_NQR_line_MHz": 0.311}, "O8": {"Vzz_1e21_V_per_m2": 4.52, "asymmetry": 0.82, "isotope": "17O", "quadrupole_coupling_size_MHz": 2.8, "highest_NQR_line_MHz": 0.764}, "O9": {"Vzz_1e21_V_per_m2": 0.63, "asymmetry": 0.31, "isotope": "17O", "quadrupole_coupling_size_MHz": 0.387, "highest_NQR_line_MHz": 0.114}, "O10": {"Vzz_1e21_V_per_m2": 3.21, "asymmetry": 0.96, "isotope": "17O", "quadrupole_coupling_size_MHz": 1.99, "highest_NQR_line_MHz": 0.529}, "O11": {"Vzz_1e21_V_per_m2": -4.13, "asymmetry": 0.2, "isotope": "17O", "quadrupole_coupling_size_MHz": 2.55, "highest_NQR_line_MHz": 0.761}, "O12": {"Vzz_1e21_V_per_m2": -4.87, "asymmetry": 0.57, "isotope": "17O", "quadrupole_coupling_size_MHz": 3.01, "highest_NQR_line_MHz": 0.856}, "O13": {"Vzz_1e21_V_per_m2": -1.96, "asymmetry": 0.39, "isotope": "17O", "quadrupole_coupling_size_MHz": 1.21, "highest_NQR_line_MHz": 0.353}, "O14": {"Vzz_1e21_V_per_m2": 4.76, "asymmetry": 0.86, "isotope": "17O", "quadrupole_coupling_size_MHz": 2.95, "highest_NQR_line_MHz": 0.797}, "O15": {"Vzz_1e21_V_per_m2": -1.92, "asymmetry": 0.14, "isotope": "17O", "quadrupole_coupling_size_MHz": 1.19, "highest_NQR_line_MHz": 0.354}, "O16": {"Vzz_1e21_V_per_m2": -3.99, "asymmetry": 0.29, "isotope": "17O", "quadrupole_coupling_size_MHz": 2.47, "highest_NQR_line_MHz": 0.729}, "O17": {"Vzz_1e21_V_per_m2": -4.73, "asymmetry": 0.5, "isotope": "17O", "quadrupole_coupling_size_MHz": 2.92, "highest_NQR_line_MHz": 0.84}, "O18": {"Vzz_1e21_V_per_m2": -2.74, "asymmetry": 0.29, "isotope": "17O", "quadrupole_coupling_size_MHz": 1.7, "highest_NQR_line_MHz": 0.501}, "O19": {"Vzz_1e21_V_per_m2": -3.72, "asymmetry": 0.21, "isotope": "17O", "quadrupole_coupling_size_MHz": 2.3, "highest_NQR_line_MHz": 0.685}, "O20": {"Vzz_1e21_V_per_m2": -1.95, "asymmetry": 0.81, "isotope": "17O", "quadrupole_coupling_size_MHz": 1.2, "highest_NQR_line_MHz": 0.329}}}, "ground_state": {"method": "r²SCAN+U+rVV10", "program": "dft", "energy_above_hull_meV_per_atom": 56, "magnetic_order": "ferromagnetic", "kind_of_order_is_decided_in_this_method": false}, "notes_on_the_results": {"notes": ["By Löwdin's projections, V2's d orbitals hold 3.19 electrons, and dxy + dx²−y² − (dxz + dyz)/2 − dz² is −0.14, with z along the axis of Vzz; V4's d orbitals hold 3.25 electrons, and dxy + dx²−y² − (dxz + dyz)/2 − dz² is −0.01, with z along the axis of Vzz; V8's d orbitals hold 3.17 electrons, and dxy + dx²−y² − (dxz + dyz)/2 − dz² is +0.49, with z along the axis of Vzz. These counts move charge from anions to cations, so they compare only between sites with like neighbours, and to about 0.03 electron. A positive imbalance makes Vzz more positive, but uneven p orbitals, which aren't counted, often outweigh it.", "At Mg, O1, O2, O3, O4, O5, O6, O7, O8, O9, O10, O11, O12, O13, O14, O15, O16, O17, O18, O19 and O20, a coarser mesh of k-points may change the gradient by up to a quarter, or by 0.04 × 10²¹ V/m² where it is small.", "Where the asymmetry is near 1, Vzz's sign and axis say little.", "The remaining notes are on the crystal's structure and ground state.", "The crystal's relaxation moved far from the starting structure.", "The crystal's strongest bonds, judged by their lengths, formed layers before its relaxation, and now form a three-dimensional network.", "The magnetic order is undecided, since the lowest states are too close to rank with confidence.", "The electrons with a U may settle in several states, and this is the lowest that a search found in this cell.", "The ground state's Fermi level lies about 0.9 eV above a gap of about 1.3 eV, with 2 electrons between them for every 29 atoms.", "The crystal comes out as a metal with its U, which suits insulators: a U favours moments, and an order of charges or orbitals that would open a gap can be missed."]}, "run_times": {"this_property": ["r²SCAN+U+rVV10 single point with electric field gradients, 2 runs (29 atoms, spin-polarised): 2.1 min (144 k-points) and 3.3 min (288 k-points) on 16 vCPUs (AMD EPYC).", "r²SCAN+U+rVV10 single point (29 atoms, 320 k-points, spin-polarised): 4.6 min on 16 vCPUs (AMD EPYC).", "Together these used 2.7 vCPU-hours."]}}